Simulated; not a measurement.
{"formula": "K3Ce3GeS8", "space_group": "R-3m", "property": "relaxed structure and formation energy", "method": {"name": "r²SCAN+rVV10", "program": "dft", "known_error": "On compounds with a large volume per atom in our tests, it missed measured formation enthalpies by 0.06 eV per atom and volumes by 1.7% on average. Its competing phases and elements may have used any of our builds. Put on one zero, their energies agreed within 0.13 meV per atom in nine of ten, but about one magnetic run in fifty ended in another state."}, "notes": ["A learned potential took the relaxation's first steps, and DFT finished it. No distortion of lower symmetry was looked for, except any that an order of spins or orbitals brings, so the crystal may be unstable against one.", "The hull is built from a list of measured and predicted phases of these elements, in the same method. Most of those were relaxed by a learned potential and then loosely by DFT, which in a few left the potential's cell as it was.", "The states at the Fermi level are averaged over about 0.1 eV.", "A label such as S1 counts that element's sites, in the structure's order.", "The formation energy is relative to bcc K, fcc Ce, diamond Ge and orthorhombic S₈.", "Our list of phases has no other structure of this formula, so none was compared.", "r²SCAN leaves the 4f electron of trivalent Ce at the Fermi level, which can make an insulator a metal. A partly filled 4f shell has several states in r²SCAN, and a calculation can end in one that is up to 0.1 eV per atom above the lowest.", "r²SCAN+rVV10 can give a metal moments that are too large, or that the real one lacks, and can choose the wrong order.", "The moment on Ce is the spin alone, without the orbital moment, which opposes the spin and is usually larger."], "caution": "Some of these results are doubtful; see the notes after them.", "values": {"formation_energy_eV_per_atom": -1.717, "energy_above_hull_meV_per_atom": 115, "cohesive_energy_eV_per_atom": 4.68, "band_gap_eV": 0.0, "states_at_fermi_level_per_eV_per_atom": 0.92, "unenhanced_sommerfeld_coefficient_mJ_per_K2_per_mol_of_atoms": 2.17, "density_g_per_cm3": 3.44, "volume_Å3_per_atom": 27.86, "magnetic_order": "ferromagnetic", "kind_of_order_is_decided_in_this_method": false, "net_moment_μB_per_formula_unit": 1.0, "dimensions_of_bonding": 3, "is_polar": false, "nearest_neighbours_Å": {"Ge–S": 2.73, "Ce–S": 2.75, "K–S": 3.16}, "neighbours": {"K": "6 S (2 at 3.16 and 4 at 3.23 Å) [KS₆ octahedron, angles 78 to 102°]", "Ce": "6 S (4 at 2.75 and 2 at 2.80 Å) [CeS₆ octahedron, angles 83 to 97°]", "Ge": "6 S at 2.73 Å [GeS₆ octahedron, angles 84 to 96°]", "S1": "3 Ce at 2.80 Å and 3 K at 3.16 Å", "S2": "1 Ge at 2.73 Å, 2 Ce at 2.75 Å and 2 K at 3.23 Å"}, "lowest_mixture_of_other_formulas": [{"formula": "KCeS2", "space_group": "R-3m", "share_of_atoms": 0.533, "formation_energy_eV_per_atom": -2.144, "structure_is_from": "the Materials Project"}, {"formula": "KCeGeS4", "space_group": "P2_1", "share_of_atoms": 0.467, "formation_energy_eV_per_atom": -1.475, "structure_is_by_analogy": true}], "energy_above_that_mixture_meV_per_atom": 115}, "structure": {"cell": {"a": 8.16, "c": 21.743}, "sites": [["K", "9d", 0.5, 0, 0.5], ["Ce", "9e", 0.5, 0, 0], ["Ge", "3a", 0, 0, 0], ["S", "6c", 0, 0, 0.2634], ["S", "18h", 0.1654, 0.8346, 0.0647]], "relaxed_in": "r²SCAN+rVV10", "before_relaxation": {"source": "a calculated one from the Alexandria database", "space_group": "R-3m", "cell": {"a": 8.221, "c": 22.083}, "sites": [["K", "9d", 0.5, 0, 0.5], ["Ce", "9e", 0.5, 0, 0], ["Ge", "3a", 0, 0, 0], ["S", "6c", 0, 0, 0.2646], ["S", "18h", 0.1659, 0.8341, 0.0634]]}}, "notes_on_the_results": {"notes": ["Through its 6 S, Ce shares edges with 4 Ce and 2 Ge. Through its 6 S, Ge shares edges with 6 Ce. That count leaves out K.", "The magnetic order is undecided, since the lowest states are too close to rank with confidence.", "Any gap is under 0.05 eV. Its Fermi level lies less than 0.1 eV below a gap of about 0.4 eV, with 2 holes between them for every 15 atoms."]}, "run_times": {"relaxation_and_ground_state": ["The learned potential PET-MAD, first guess at the structure, which DFT may not use (15 atoms): 9 s on 4 vCPUs (AMD EPYC).", "r²SCAN+rVV10 single point, 2 runs (15 atoms): 12 s (5×5×5 k-mesh, light settings) and 32 s (3×3×3 k-mesh, spin-polarised) on 4 vCPUs.", "r²SCAN+rVV10 single point, 6 runs (spin-polarised, light settings): from 7 s (15 atoms, 5×5×5 k-mesh) to 50 s (30 atoms, 64 k-points) on 16 vCPUs, summing to 2.6 min.", "r²SCAN+rVV10 relaxation, 3 runs (spin-polarised): from 11 s (15 atoms, 6×6×6 k-mesh, 2 steps) to 32 s (15 atoms, 98 k-points, 6 steps) on 16 vCPUs, summing to 60 s.", "r²SCAN+rVV10 single point with band energies, 2 runs (15 atoms, 6×6×6 k-mesh, spin-polarised): 12 s (bands at 18 k-points) and 69 s (bands at 67 k-points) on 16 vCPUs.", "Together these used 83 vCPU-minutes."]}}